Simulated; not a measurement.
{"formula": "SrYAu2Ga4", "space_group": "Amm2", "property": "optical response and colour of a metal", "method": {"name": "r²SCAN", "program": "dft", "known_error": "In our tests on 21 metals, its reflectance near 633 nm missed the measured one by 4 percentage points in the median, but by 19 to 28 in copper, TiN and AuAl₂, and in an earlier test by 38 in VN."}, "notes": ["The spectrum is that of independent particles, without local fields or spin–orbit coupling. The free electrons' damping isn't calculated, but taken as 0.1 eV. The transitions between bands are smeared by 0.1 eV, and their lifetimes, which would smooth peaks and dips, are left out.", "A reflectance is a flat surface's at normal incidence, and the colour is that of its mirror reflection in daylight. They and ε are means over polarisations. The film is free-standing and has that mean ε, and the sunlight is AM1.5G. The sphere is far smaller than the wavelength, and a value for a range is a mean over photon energy.", "r²SCAN puts the filled d bands of Au too high, so any transitions from them begin too low, in a true metal by some tenths of an eV.", "The lowest plasmon is taken as the first energy at which ε₁ rises through zero with an ε₂ under 2, or under 5 if that zero is sharp. The strongest peak of energy loss can lie far higher. Over 8 eV ε₁ often grazes zero, so the plasmon can be many eV wide, and another zero could have counted. Its energy hasn't been tested against measurement."], "structure": {"cell": {"a": 6.706, "b": 4.576, "c": 10.45}, "sites": [["Sr", "2a", 0, 0, 0], ["Y", "2b", 0.5, 0, 0.1888], ["Au", "2a", 0, 0, 0.2926], ["Au", "2b", 0.5, 0, 0.8922], ["Ga", "4c", 0.199, 0, 0.7124], ["Ga", "4c", 0.3084, 0, 0.4679]], "relaxed_in": "r²SCAN", "starting_structure": "a calculated one from the Open Quantum Materials Database"}, "values": {"unscreened_plasma_energy_of_free_electrons_eV": 3.61, "least_unscreened_plasma_energy_over_polarisations_eV": 3.55, "polarisation_of_plasmon_and_onset": "none, as they are those of the mean ε", "lowest_plasmon_eV": 13.37, "interband_onset_eV": null, "reflectance_percent": {"450 nm": 57, "550 nm": 55, "633 nm": 57, "650 nm": 58}, "permittivity_at_633_nm": {"ε1": -1.3, "ε2": 22}, "interband_ε2": {"0.5 eV": 43, "0.75 eV": 27, "1 eV": 43, "1.25 eV": 40, "1.5 eV": 29, "2 eV": 21, "3 eV": 16, "5 eV": 6.2}, "plasmonic_quality_−ε1/ε2_at_633_nm": 0.06, "colour_CIELAB": {"L*": 80, "a*": 0, "b*": -1, "C*": 1}, "sunlight_absorbed_by_an_opaque_piece_percent": 41, "daylight_through_a_10_nm_film_percent": 21, "width_of_hyperbolic_range_eV": 0.0, "absorption_of_a_small_sphere_in_water_um2_per_um3": {"400 to 700 nm": 13, "700 to 1350 nm": 4.1}, "mean_interband_ε2_from_800_to_2500_nm": 36}, "ground_state": {"method": "r²SCAN", "program": "dft", "energy_above_hull_meV_per_atom": 74, "magnetic_order": "none"}, "notes_on_the_results": {"notes": ["The free electrons' plasma energy is 3.61 eV (3.5 along a, 3.7 along b and 3.6 along c). The mean ε₁ first rises through zero at 0.68 eV, but with an ε₂ of 31 that is too damped to count as a plasmon. The lowest zero that is sharp, or has little loss, is the plasmon at 13.37 eV.", "Up to 8 eV, the mean ε₂ of the transitions between bands has a local peak of 45 at 1.1 eV. It is already over 1 at 0.3 eV, the lowest energy that is looked at, so no onset is given. A clear window, in which it stays under 1 just above the plasmon, is looked for only where the plasmon lies under 5 eV.", "At 633 nm, by axis, ε is −6.4 + 20i along a, 8.2 + 22i along b and −5.9 + 24i along c. Depending on the polarisation, it reflects 60% along a, 51% along b and 61% along c, a contrast of 11 points by the unrounded values.", "The absorption of a small sphere of it in water has no strong, clear peak between 0.5 and 5 eV, but rises to 84 μm² per μm³ by 5 eV. The sphere's plasmon needs ε₁ near −3.5 and a small ε₂.", "From 1.12 eV to 2.86 eV, ε₁ is negative for one polarisation and positive for another, and that is the widest of several such stretches. But to count as hyperbolic it has to be larger in size than ε₂ in both, and no such range is 0.05 eV wide. Within that stretch it comes nearest at 1.88 eV, where ε is −7.4 + 22i along a, 9.4 + 23i along b and −6.4 + 25i along c."]}, "run_times": {"this_property": ["r²SCAN single point with independent-particle optics (8 atoms, 480 k-points, 240-point k-mesh for the optics, 113 bands, k·p interpolation between the k-points): 1.7 min on 4 vCPUs (AMD EPYC)."]}}